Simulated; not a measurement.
{"formula": "Ti4NbPd3", "space_group": "P4/mmm", "property": "magnetic moments under pressure", "method": {"name": "r²SCAN, from cells of slightly less and more volume with the shape and atoms relaxed, at 0 K", "program": "dft", "known_error": "In our tests of r²SCAN on three strongly magnetic metals, the net moment's fall with pressure was within 12% of the measured one in two of them, but three times too small in YFe₂, and in 29 crystals whose d ln m/d ln V was 1 or more, another meta-GGA found no magnetic order in half, and typically differed by a factor of two in the rest."}, "notes": ["The remaining notes are on the crystal's structure and ground state.", "r²SCAN can give a metal moments that are too large, or that the real one lacks, and can choose the wrong order."], "values": {"log_moment_slope_with_log_volume": 5.15, "hydrostatic_bulk_modulus_GPa": 149}, "structure": {"cell": {"a": 3.277, "c": 11.998}, "sites": [["Ti", "2g", 0, 0, 0.1288], ["Ti", "2g", 0, 0, 0.3806], ["Nb", "1c", 0.5, 0.5, 0], ["Pd", "1d", 0.5, 0.5, 0.5], ["Pd", "2h", 0.5, 0.5, 0.2621]], "relaxed_in": "r²SCAN", "starting_structure": "a calculated one from the Alexandria database"}, "ground_state": {"method": "r²SCAN", "program": "dft", "energy_above_hull_meV_per_atom": 50, "magnetic_order": "antiferromagnetic"}, "notes_on_the_results": {"notes": ["With 2% less and more volume (steps of 0.02 in ln V), and the shape and atoms relaxed, in the same magnetic order, the pressure changes by +3.12 and −2.83 GPa, which is a bulk modulus of 149 GPa. Each 1% of volume changes a by 0.34% and c by 0.33%.", "The integral of the spin density's size, which is 0.41 μB per atom, changes by −10.07% when squeezed and by +10.53% when stretched, so d ln m/d ln V is 5.15."]}, "run_times": {"this_property": ["r²SCAN relaxation in a fixed cell, 5 runs (16 atoms, 512 k-points, spin-polarised): from 49 s (1 step) to 2.9 min (3 steps) on 16 vCPUs, summing to 8.2 min."]}}